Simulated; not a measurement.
{"formula": "LiCrGe2O6", "space_group": "P2_1/c", "property": "the elastic constants, and the bulk, shear and Young's moduli, in HSE06+D3", "method": {"name": "small strains in HSE06, starting from the crystal as relaxed in HSE06+D3", "program": "dft", "run_in": "HSE06+D3", "as_run": ["The DFT code strained the relaxed crystal in HSE06+D3. Its stresses aren't corrected for its coarse k-mesh, since we make no such correction for a magnetic insulator."], "in_general": "The crystal is relaxed in HSE06, with D3 dispersion if its ground state is in HSE06+D3 or has layers, chains or molecules, and strained slightly along each independent direction, in its magnetic order. Each cell's atoms are relaxed on a coarse k-mesh, and r²SCAN's change of stress on a fine one corrects for that, except in magnetic, correlated or nearly gapless insulators. The moduli are Hill's means at 0 K. The DFT code relaxes the crystal and each strained cell's atoms, and gives the stresses. Our own scripts combine them and fit the constants."}, "notes": ["The DFT code strained the relaxed crystal in HSE06+D3. Its stresses aren't corrected for its coarse k-mesh, since we make no such correction for a magnetic insulator."], "structure": {"cell": {"a": 9.466, "b": 8.659, "c": 5.296, "beta": 102.98}, "sites": [["Li", "4e", 0.2427, 0.0098, 0.4591], ["Cr", "4e", 0.2483, 0.6602, 0.457], ["Ge", "4e", 0.0556, 0.1584, 0.8266], ["Ge", "4e", 0.4526, 0.1553, 0.2301], ["O", "4e", 0.1132, 0.1845, 0.1632], ["O", "4e", 0.1332, 0.5055, 0.2396], ["O", "4e", 0.1353, 0.6675, 0.7377], ["O", "4e", 0.3575, 0.6664, 0.1796], ["O", "4e", 0.3816, 0.2056, 0.4981], ["O", "4e", 0.3849, 0.5264, 0.6674]], "relaxed_in": "HSE06+D3", "starting_structure": "a measured one from the Crystallography Open Database"}, "values": {"bulk_modulus_in_HSE06+D3_in_GPa": 116, "shear_modulus_in_HSE06+D3_in_GPa": 66, "Young's_modulus_in_HSE06+D3_in_GPa": 167}, "notes_on_the_results": {"notes": ["Elastic constants in GPa (atoms relaxed under strains of about 1%, x along a and y in the plane of a and b): C₁₁ = 215, C₁₂ = 89.6, C₁₃ = 73.8, C₂₂ = 189, C₂₃ = 65.6, C₃₃ = 185, C₄₄ = 65.5, C₅₅ = 74.9, C₆₆ = 74.4, C₁₅ = 8.0, C₂₅ = 2.3, C₃₅ = −8.8, C₄₆ = 3.6.", "A polycrystal, by Hill's mean: bulk modulus 116 GPa, shear modulus 66.2 GPa, Young's modulus 167 GPa, Poisson's ratio 0.26."]}, "run_times": {"this_calculation": ["HSE06+D3 relaxation in a fixed cell for the elastic constants, 9 runs (40 atoms, 12 k-points, spin-polarised): from 82 s to 3.2 min (both of those: 5 steps) on 16 vCPUs, summing to 22 min."]}}